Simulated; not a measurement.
{"formula": "LaHoS3", "space_group": "P2_1/m", "property": "effective masses", "method": {"name": "r²SCAN without spin–orbit coupling or phonons, as the bare bands' conductivity masses, averaged over each edge's carriers at 300 K", "program": "Our DFT code and BoltzTraP2 26.3.1", "known_error": "We have no test with 4f electrons in the core, and in our tests against HSE06 with spin–orbit coupling, r²SCAN's mean masses were 8% off for the electrons of 12 semiconductors and 13% off for the holes of nine, which were mostly too light."}, "notes": ["A carrier's mass is the harmonic mean over directions.", "The distance to the next band is the least at one k-point, among the states within 0.1 eV of the edge.", "Real 4f levels, which are left out, can lie within the gap, and then take the place of a band edge.", "The remaining notes are on the crystal's structure and ground state.", "Ho is calculated as trivalent, with its 4f electrons held in the core, so their moment and levels are left out. Its PAW file is pslibrary's, regenerated with an added f projector that was set by agreement with VASP."], "caution": "The crystal's structure or ground state is in some doubt; see the notes after the results.", "structure": {"cell": {"a": 11.103, "b": 4.013, "c": 21.688, "beta": 101.3}, "sites": [["La", "2e", 0.0914, 0.25, 0.3647], ["La", "2e", 0.1999, 0.25, 0.0365], ["La", "2e", 0.3094, 0.25, 0.2336], ["La", "2e", 0.6983, 0.25, 0.2663], ["Ho", "2e", 0.0291, 0.25, 0.85], ["Ho", "2e", 0.1806, 0.25, 0.5464], ["Ho", "2e", 0.4468, 0.25, 0.9166], ["Ho", "2e", 0.5223, 0.25, 0.5872], ["S", "2e", 0.0365, 0.25, 0.2296], ["S", "2e", 0.1249, 0.25, 0.6626], ["S", "2e", 0.2541, 0.25, 0.8243], ["S", "2e", 0.3647, 0.25, 0.4645], ["S", "2e", 0.4548, 0.25, 0.1343], ["S", "2e", 0.493, 0.25, 0.7195], ["S", "2e", 0.6429, 0.25, 0.0138], ["S", "2e", 0.6575, 0.25, 0.402], ["S", "2e", 0.7474, 0.25, 0.6725], ["S", "2e", 0.7948, 0.25, 0.8649], ["S", "2e", 0.9137, 0.25, 0.5354], ["S", "2e", 0.9423, 0.25, 0.0571]], "relaxed_in": "r²SCAN", "starting_structure": "a calculated one from the Materials Project"}, "values": {"electron_mass_mₑ": 0.5, "electron_masses_by_direction_mₑ": {"along b": 0.39, "at 8° from c": 0.57, "at 8° from the normal to the bc plane": 0.61}, "electron_density_of_states_mass_mₑ": 0.49, "effective_density_of_conduction_states_at_300_K_per_cm3": 8.7e+18, "conduction_bottom_at": "Γ", "distance_to_the_next_conduction_band_eV": 0.16, "hole_mass_mₑ": 0.8, "hole_masses_by_direction_mₑ": {"at 16° from the normal to the bc plane": 0.44, "along b": 1.1, "at 16° from c": 1.6}, "hole_density_of_states_mass_mₑ": 0.79, "effective_density_of_valence_states_at_300_K_per_cm3": 1.8e+19, "valence_top_at": "Γ", "distance_to_the_next_valence_band_eV": 0.07}, "ground_state": {"method": "r²SCAN", "program": "our DFT code", "energy_above_hull_meV_per_atom": 0, "magnetic_order_without_4f_moments": "none"}, "notes_on_the_results": {"notes": ["The remaining notes are on the crystal's structure and ground state.", "Learned potentials relaxed some other structures of this formula and put them higher, and DFT didn't calculate them, so one may still be lower.", "At its size, the gap in r²SCAN is typically 20 to 40% too narrow, by our tests, and can be under half the real one."]}, "run_times": {"this_property": ["Our DFT code, r²SCAN single point with band energies, 6 runs (40 atoms, 10 k-points): from 20 s (bands at 21 k-points) to 2.0 min (bands at 320 k-points) on 16 vCPUs (AMD EPYC), summing to 7.8 min.", "BoltzTraP2, band interpolation and Boltzmann transport (40 atoms, 7 bands, 255 irreducible k-points): 7 s on 4 vCPUs (AMD EPYC).", "Together these used 2.1 vCPU-hours."]}}